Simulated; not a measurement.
{"defect": "interstitial Li", "place": "1.3 Å into the amorphous Al₂O₃ from interface 1, amorphous InGaZn₄O₇ under amorphous Al₂O₃", "stack": "amorphous Al₂O₃ on amorphous InGaZn₄O₇", "series": ["an interstitial at one place by the interface (at atom O255) in a stack of amorphous Al₂O₃ on amorphous InGaZn₄O₇, by its element"], "model": "The clean cell has 273 atoms and is 11.0 × 11.0 Å in the plane. It repeats 14 Å of amorphous InGaZn₄O₇ and 11 Å of amorphous Al₂O₃, with no vacuum. The periodic stack has 14 Å of amorphous InGaZn₄O₇ and 11 Å of amorphous Al₂O₃, with two abrupt interfaces and no hydrogen. Both glasses were melted and quenched together, with walls to keep their cations from mixing, on the learned potential NEP89, and then annealed on the learned potential PET-MAD, while a restraint kept the layers from polarising along the normal. This one was chosen from 10 that r²SCAN relaxed, by their energies, gaps, built-in fields and odd coordinations. r²SCAN aged it by keeping whichever of 490 local disturbances lowered it, and relaxed its atoms and its period at a fixed area. The disorder of so small a cell leaves a built-in field of about 0.6 V/nm in the amorphous Al₂O₃, in r²SCAN. It is one model of many possible local structures.", "method": "Plane-wave PAW DFT in our DFT code, with waves that fade out about a cutoff of 510 eV and end at 561, the one k-point (¼, ¼, ¼) and 0.01 eV of Gaussian smearing. The meta-GGA r²SCAN and the screened hybrid HSE06 each relaxed all the atoms, at a fixed lattice. The learned potential PET-MAD, which knows no charge, relaxed 84 starts near this site and proposed 18 forms. Rough neutral single points, and then the relaxed states' orbitals, suggested which charges could be stable with the Fermi level between about -0.2 and 4.1 eV on HSE06's scale below. No charge past ±4 was tried, nor past ±2 in a cell that differs from the clean one only by an O atom or an added H. r²SCAN relaxed the likeliest forms, and some that were built by rule, with the charge +1 or 0. In each charge that it held, it also relaxed any new form among the lowest two that another learned potential found from those forms and 32 or more distortions. That search had two rounds, whose starts and forms are counted together, repeats included. The second had more and other distortions, and handed up to twice as many forms to r²SCAN. HSE06 relaxed the lowest of them and further starts, with the charge +1 or 0. Each charge's lowest state was then solved again, in every functional, with a free spin and a search for lower electronic states. A charge counts only if it stays at the defect. Its periodic images are removed by this study's own solution of Komsa and Pasquarello's model, with a Gaussian charge and a fitted dipole between layers of calculated permittivity, lined up at the far atoms. As a check, HSE06 relaxed each state again in a cell of twice the area, without that search. A layer's band edges are calculated apart, in the same functional on a k-mesh, and lined up by the potential at its inner atoms. They are the bulk material's, and lack a thin layer's confinement, though a monolayer's are those of the lone sheet. A crystal's have r²SCAN's shift from spin–orbit coupling, which nothing else has, and a glass's lie in the tails of its bands. No energy has vibrations or temperature.", "known_errors": "Against 10 measured levels of dangling bonds at Si and SiC under SiO₂, HSE06 was 0.58 eV off on average (28% of the gap). That failed our check, as it did no better between like cases than predicting no change. On Si its +1/0 levels were on average 0.31 eV too low (28%), and its 0/−1 levels 0.13 eV too high (12%). On SiC those of a C adatom over a second-layer C, which may not be the measured centre, were 2.01 eV too high (62%). Against 46 measured levels of main-group defects in bulk crystals, placed in the middle of such stacks' channels, HSE06 gave a value for 43, and was 0.13 eV off on average (7% of the gap). That missed our marks, but beat predicting no change between like cases. Against 24 measured levels of transition metals placed likewise, HSE06 was 0.18 eV off on average (13% of the gap). That passed our check. Against 9 measured levels in insulators, which are less surely assigned, HSE06 gave a value for 7, and was 0.54 eV off on average (8% of the insulator's calculated gap), mostly too low. That missed our marks, but beat predicting no change between like cases. Against 36 measured valence offsets at insulators, HSE06 was 0.73 eV off on average (36% of their size), mostly too low. That missed our marks, but beat predicting no change between like cases. HSE06's isotropic hyperfine couplings were a median of 22% from 9 measured ones. That missed our marks, but beat predicting no change between like cases. A 4×4 k-mesh moved r²SCAN's formation energies of seven defects by up to 0.03 eV (about 1%) in a stack on Si that is 12 Å wide, and a Si vacancy's by 0.18 eV (about 5%) in one of 11 Å. The search for forms had one round unless the method says two, and it can miss a lower one, above all in a glass. After one round, a harder search put some charge over 0.1 eV lower in r²SCAN in 18 of 70 random defects, by 0.55 eV on average (19% of those formation energies) and up to 1.3. After two, a third round did so in 8 of 50 others, by 0.47 eV on average (23% of those formation energies) and up to 1.0. A state with fewer than two unpaired electrons had our DFT code's light search for lower electronic states, and its standard one lowered none of 180 such states. In 139 defects, VASP's r²SCAN levels on the same structures differed by 0.02 eV on average (0.8% of the first layer's HSE06 gap).", "notes": ["None of the other charges that were tried gave HSE06 a deep level in that range. This cell can't show a shallow level.", "The defect may have further levels in its own layer's wider gap, since a charge whose orbital lies in the bands of amorphous InGaZn₄O₇ can't be kept on it here.", "In HSE06 the valence band of amorphous Al₂O₃ reaches into the gap of amorphous InGaZn₄O₇, to 0.07 eV, so a level or a Fermi level under that lies in that band."], "conventions": "Edges, levels and orbitals count from each functional's own valence edge of amorphous InGaZn₄O₇, where that layer comes nearest to the defect. A formation energy has the Fermi level there, and exchanges atoms with bcc Li. A solid element has its r²SCAN structure, a dense k-mesh, and no spin unless it's Cr, Mn, Fe, Co or Ni. A hybrid's energy for a metal is a doubtful zero, as the program often warned there of an unstable state, and its search lowered Co and Ni by 0.1 to 0.3 eV an atom. Atoms keep their numbers in the clean stack. The near atoms' places count from the defect's centre, with z across the layers. Each is at its periodic image nearest that, so a bond may cross the cell's edge. An IAO charge is an atom's charge in our DFT code's intrinsic atomic orbitals.", "band_edges_eV": {"HSE06": {"amorphous InGaZn₄O₇": {"valence": 0.0, "conduction": 2.47}, "amorphous Al₂O₃": {"valence": 0.07, "conduction": 5.51}}, "HISS": {"amorphous InGaZn₄O₇": {"valence": 0.0, "conduction": 3.4}, "amorphous Al₂O₃": {"valence": -0.01, "conduction": 6.49}}, "TASK": {"amorphous InGaZn₄O₇": {"valence": 0.0, "conduction": 2.25}, "amorphous Al₂O₃": {"valence": -0.06, "conduction": 6.05}}, "r²SCAN": {"amorphous InGaZn₄O₇": {"valence": 0.0, "conduction": 1.32}, "amorphous Al₂O₃": {"valence": 0.03, "conduction": 4.4}}}, "lowest held charges as the Fermi level rises through the gap of amorphous InGaZn₄O₇": {"HSE06": ["+1"], "HISS": ["+1"], "TASK": ["+1"], "r²SCAN": ["+1"]}, "charge_states": [{"charge": "+1", "formation_energy_eV": {"HSE06": -4.47, "HISS": -5.23, "r²SCAN": -3.64}, "in_HSE06": {"net_spin_moment_mu_B": 0, "atoms": [{"atom": "Li274", "bonds_angstrom": {"O228": 1.805, "O239": 2.024, "O245": 2.058, "O257": 2.122}, "bond_angles_degrees": [80.5, 95.1, 108.9, 111.9, 114.4, 131.9], "iao_charge": 0.81}, {"atom": "Ga9", "bonds_angstrom": {"O247": 1.781, "O258": 1.845, "O77": 1.847, "O237": 1.91}, "bond_angles_degrees": [95.9, 96.2, 105.1, 108.6, 120.6, 128.8], "iao_charge": 1.07, "iao_charge_in_the_clean_stack": 1.06}, {"atom": "O104", "bonds_angstrom": {"Al186": 1.725, "Zn38": 1.869, "Zn24": 2.166}, "bond_angles_degrees": [92.4, 113.6, 148.4], "iao_charge": -1.1, "iao_charge_in_the_clean_stack": -1.06}, {"atom": "Zn62", "bonds_angstrom": {"O142": 1.909, "O114": 1.92, "O81": 1.924}, "bond_angles_degrees": [110.8, 115.8, 133.1], "iao_charge": 1.52, "iao_charge_in_the_clean_stack": 1.52}, {"atom": "O239", "bonds_angstrom": {"Al166": 1.826, "Al180": 1.881, "Zn61": 1.972, "Li274": 2.024}, "bond_angles_degrees": [83.0, 88.8, 102.5, 107.5, 111.5, 140.7], "iao_charge": -1.08, "iao_charge_in_the_clean_stack": -1.07}, {"atom": "O101", "bonds_angstrom": {"Al192": 1.748, "Al144": 1.883, "Al146": 1.969}, "bond_angles_degrees": [95.3, 95.9, 152.6], "iao_charge": -0.91, "iao_charge_in_the_clean_stack": -0.89}, {"atom": "Al149", "bonds_angstrom": {"O262": 1.728, "O232": 1.741, "O216": 1.743, "O228": 1.797}, "bond_angles_degrees": [89.6, 97.0, 104.7, 106.7, 111.2, 145.5], "iao_charge": 1.33, "iao_charge_in_the_clean_stack": 1.3}, {"atom": "O257", "bonds_angstrom": {"Al163": 1.733, "Al161": 1.753, "Li274": 2.122}, "bond_angles_degrees": [83.0, 120.8, 138.5], "iao_charge": -0.97, "iao_charge_in_the_clean_stack": -0.91}], "new_bonds_angstrom": {"O228–Li274": 1.8, "O239–Li274": 2.02, "O245–Li274": 2.06, "O257–Li274": 2.12}, "broken_bonds_angstrom": {"Ga9–O104": 2.54, "Zn62–O239": 3.0, "O101–Al149": 2.58, "Al149–O257": 2.88}, "largest_move_of_a_host_atom_angstrom": {"within 5 Å": 0.51, "beyond": 0.38}, "included_correction_for_periodic_images_eV": 0.06, "near_atoms_angstrom": {"Li274": [0.0, 0.0, 0.0], "O228": [-0.15, -1.61, 0.8], "O239": [1.49, 0.85, -1.07], "O245": [-1.44, 0.27, -1.45], "O257": [-1.26, 1.38, 1.01], "Al163": [-1.7, 1.83, -0.61], "O70": [2.26, -0.93, 0.89], "Zn61": [0.22, 0.65, -2.56], "O211": [1.76, 1.55, 1.35], "Al180": [1.21, 2.45, -0.12], "Al149": [-0.85, -1.12, 2.38], "Al166": [2.98, 0.06, -0.37], "Al168": [1.45, -2.57, 0.7], "O116": [-0.27, 2.81, -1.17], "O101": [-2.68, -1.36, 0.58], "Al146": [-2.5, -1.2, -1.38], "Al194": [1.99, 0.13, 2.47], "Al144": [-1.55, -2.86, 0.75], "O232": [0.66, -0.84, 3.2], "Al161": [-2.44, 1.38, 2.3], "O262": [-1.97, -0.07, 3.17], "O216": [-1.41, -2.75, 2.62], "O114": [2.73, 3.16, -0.77], "Al192": [-4.24, -0.57, 0.66], "Zn62": [3.54, 2.59, -2.42], "Zn24": [-2.96, -4.49, -1.3], "Zn38": [5.16, -1.91, -1.59], "O81": [2.68, 3.19, -4.03], "Al186": [-4.65, -3.44, 0.71], "O142": [4.96, 1.37, -2.82], "O104": [-4.75, -3.31, -1.01], "O77": [4.04, -4.58, -2.49], "O247": [-4.4, 5.12, -0.92], "O237": [-3.8, -4.64, -3.3], "O258": [5.21, 4.05, -3.2], "Ga9": [-5.3, -5.38, -2.37]}}, "change of HSE06's formation energy in a cell of twice the area, eV": -0.02, "higher_forms_without_the_electronic_search": {"r²SCAN": [{"eV_higher": 0.38, "net_spin_moment_mu_B": 0, "new_bonds_angstrom": {"Zn61–Li274": 2.49, "O123–Li274": 2.13, "O228–Li274": 1.85, "O245–Li274": 1.94, "O255–Li274": 2.05}}, {"eV_higher": 0.94, "net_spin_moment_mu_B": 0, "new_bonds_angstrom": {"Zn48–O87": 2.1, "O96–Al163": 1.85, "O228–Li274": 1.81, "O239–Li274": 1.98, "O245–Li274": 1.88, "O257–Li274": 1.86}, "broken_bonds_angstrom": {"Zn48–O96": 2.99, "Zn62–O239": 3.26, "Al163–O257": 3.13}}]}}], "charges_tried_and_not_held": {"HSE06": {"0": "an electron lay in the stack's own empty states, wholly or in part"}, "r²SCAN": {"0": "an electron lay in the stack's own empty states, wholly or in part"}}, "agreement_of_the_functionals": {"formation_energies_of_one_sign": "1 of 1"}, "run_times": ["r²SCAN relaxation in our DFT code, 9 runs (273 to 274 atoms): 41 to 877 s each on 16 vCPUs (AMD EPYC, AMD EPYC 9755, Intel Xeon).", "search of the defect's forms with the learned potential PET-MAD, 2 runs (274 atoms): 421 to 426 s each on 16 vCPUs (AMD EPYC, Intel Xeon).", "r²SCAN single point with a search for lower states in our DFT code, 2 runs (273 to 274 atoms): 156 to 286 s each on 16 vCPUs (AMD EPYC, Intel Xeon 6975P-C).", "r²SCAN rough single points on the proposed forms in our DFT code, 6 runs (274 atoms): 51 to 269 s each on 16 vCPUs (AMD EPYC 9755, Intel Xeon).", "relaxations with a learned potential, and not DFT, 2 runs (274 atoms): 11 to 20 s each on one shared H100.", "HSE06 relaxation in our DFT code, 2 runs (273 to 274 atoms): 400 to 694 s each on 16 vCPUs (AMD EPYC, Intel Xeon 6975P-C).", "HSE06 single point with a search for lower states in our DFT code, 2 runs (273 to 274 atoms): 607 to 1,851 s each on 32 vCPUs (AMD EPYC, Intel Xeon).", "HSE06 relaxation in our DFT code (274 atoms): 1,194 s on 32 vCPUs (Intel Xeon).", "HISS single point with a search for lower states in our DFT code (274 atoms): 69 s on one H100.", "HISS single point with a search for lower states in our DFT code (273 atoms): 625 s on 32 vCPUs (AMD EPYC).", "TASK single point with a search for lower states in our DFT code (274 atoms): 13 s on one H100.", "TASK single point with a search for lower states in our DFT code (273 atoms): 135 s on 16 vCPUs (AMD EPYC).", "r²SCAN relaxation in our DFT code (273 atoms): 13 s on one H100.", "HSE06 relaxation in our DFT code (546 atoms): 30 s on one H200.", "HSE06 relaxation in our DFT code (547 atoms): 56 s on one H100."]}